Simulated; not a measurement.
{"formula": "Pd15InSn4", "space_group": "P4/mmm", "property": "plasma frequency and Fermi velocity", "method": {"name": "r²SCAN", "program": "The DFT code and BoltzTraP2 26.3.1", "known_error": "In our tests on 28 metals, its plasma frequencies missed the measured ones by 13% in the median and were mostly too high, most of all in the magnets Fe and FeSn, at 1.7 and 2.6 times the measured."}, "notes": ["BoltzTraP2 interpolated the bands from 2880 irreducible k-points. The sums over the Fermi surface are at 300 K, without spin–orbit coupling. The plasma frequency is Drude's, unscreened. All electrons are taken to have one mean free path λ, which isn't calculated. Correlations that make electrons heavier are left out."], "values": {"plasma_frequency_eV": 2.96, "rms_fermi_velocity_1e5_m_per_s": 3.32, "resistivity_times_mean_free_path_1e-16_ohm_m2": 21.7, "lowest_plasma_frequency_eV": 2.5, "highest_plasma_frequency_eV": 3.17, "resistivity_times_mean_free_path_along_best_axis_1e-16_ohm_m2": 19.7, "resistivity_times_mean_free_path_along_worst_axis_1e-16_ohm_m2": 27.1}, "structure": {"cell": {"a": 4.002, "c": 20}, "sites": [["Pd", "1a", 0, 0, 0], ["Pd", "2e", 0, 0.5, 0.5], ["Pd", "2g", 0, 0, 0.201], ["Pd", "2g", 0, 0, 0.4002], ["Pd", "4i", 0, 0.5, 0.1007], ["Pd", "4i", 0, 0.5, 0.3002], ["In", "1c", 0.5, 0.5, 0], ["Sn", "2h", 0.5, 0.5, 0.1988], ["Sn", "2h", 0.5, 0.5, 0.3997]], "relaxed_in": "r²SCAN", "starting_structure": "a calculated one from the Alexandria database"}, "ground_state": {"method": "r²SCAN", "program": "dft", "energy_above_hull_meV_per_atom": 8, "magnetic_order": "none"}, "notes_on_the_results": {"notes": ["The plasma frequency is 3.17 eV in the ab plane and 2.50 along c, with a root mean square of 2.96. On their own k-mesh, these sums have 0.49 states per eV and atom at the Fermi level.", "The resistivity times λ is 19.7 × 10⁻¹⁶ Ω m² in the ab plane and 27.1 along c, with a harmonic mean of 21.7."]}, "run_times": {"this_property": ["r²SCAN single point with band energies, 18 runs (20 atoms, 144 k-points): from 18 s (bands at 84 k-points) to 1.9 min (bands at 480 k-points) on 16 vCPUs, summing to 14 min.", "BoltzTraP2, band interpolation and Boltzmann transport, 6 runs (20 atoms): from 4 s (16 bands, 40 irreducible k-points) to 64 s (16 bands, 2,880 irreducible k-points) on 4 vCPUs (Intel Xeon), summing to 93 s.", "Together these used 3.9 vCPU-hours."]}}